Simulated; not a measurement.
{"material": "amorphous Si₅₉B₃₀Ca₆Ba₅ oxynitride with 8% N", "family": "silicate glasses and oxynitrides", "design": {"base": "Si", "second": "B", "second_percent": 30, "third": "Ba", "third_percent": 5, "fourth": "Ca", "fourth_percent": 6, "nitrogen": 8}, "nominal_atomic_percent": {"B": 11.22, "Ba": 1.87, "Ca": 2.24, "N": 5.01, "O": 57.58, "Si": 22.07}, "method": "One cell of this glass, which learned potentials quenched from the melt and DFT then relaxed. One cell's values scatter about the glass's. Springs kept the hot anions from pairing. So fast a quench leaves more disorder than a real glass has, and the composition may really crystallise or unmix. VASP then calculated the cells in r²SCAN+rVV10 at one k-point, without spin. A cell counts as relaxed if no force is over 0.15 eV/Å. A learned potential proposes how the ions follow a strain or a field, and directions in which it slides are pinned. That can leave one cell's modulus a fifth too high. The moduli are Voigt's averages, an upper bound. Neighbours are counted within 1.32 times the cation's usual distance to its three nearest anions, and their means are over the cations. The mean bond length averages each kind of bond's median. The formation energy is from the elements' crystals and molecules, whose runs had their own cutoff and k-meshes, with no correction. The electrons' responses are plain r²SCAN's. The spectrum is of independent electrons on a finer mesh, with the empty bands raised by HSE06's shift. Tauc's line is fitted where α is 30,000 to 200,000 per cm, and no gap is given where it ends well below the cells' lowest transitions. The index is at 633 nm, from ε∞ in a finite field, with that spectrum's dispersion.", "check_against_measurements": {"summary": "Against measurements on dense films and bulk glasses of oxides and oxynitrides, this method's mean error, and its root-mean-square error in a change, were: density 1% low and 5% (45 cases); Young's modulus 18% low and 21% (29 cases); index 1% high and 3% (34 cases); dielectric constant κ 3% low and 37% (76 cases); Tauc gap 13% low and 23% (31 cases, and 1 with no value). Over amorphous materials of all sorts, they were 1% high and 2% for 50 bond lengths, and 1% high and 13% for 53 coordination numbers. No formation energy or thermal conductivity was compared.", "properties": {"density": {"bar": "met", "least_change_taken_as_resolved": "12%"}, "Young's modulus": {"bar": "missed, with an error in a change of 21% (23% among films), against a bar of 11% and 64% for predicting no change", "least_change_taken_as_resolved": "26%"}, "refractive index": {"bar": "missed, with an error in a change of 4.1% among films, against a bar of 3.5% and 19% for predicting no change", "least_change_taken_as_resolved": "7%"}, "dielectric constant κ": {"bar": "missed, with an error in a change of 37% (45% among films), against a bar of 15% and 90% for predicting no change", "least_change_taken_as_resolved": "57%"}, "Tauc gap": {"bar": "missed, with an error in a change of 23%, against a bar of 9% and 39% for predicting no change", "least_change_taken_as_resolved": "26%"}, "mean bond length": {"bar": "missed, with an error in a change of 2.7% among films, against a bar of 2% and 22% for predicting no change", "least_change_taken_as_resolved": "4%"}, "mean coordination number": {"bar": "missed, with an error in a change of 13% (15% among films), against a bar of 10% and 69% for predicting no change", "least_change_taken_as_resolved": "17%"}}}, "caution": "Some of these results are doubtful; see the notes after them.", "atoms_in_the_cell": {"B": 11, "Ba": 2, "Ca": 2, "N": 5, "O": 57, "Si": 22}, "density_g_per_cm3": 2.55, "youngs_modulus_gpa": 57.906, "mean_coordination": 4.108, "mean_bond_length_angstrom": 1.804, "formation_energy_ev_per_atom": -2.723, "static_dielectric_constant": 5.485, "refractive_index": 1.556, "tauc_gap_ev": 6.231, "bulk_modulus_gpa": 32.196, "shear_modulus_gpa": 24.123, "electronic_dielectric_constant": 2.387, "hse06_gap_between_levels_at_gamma_ev": 5.607, "failures": [], "structure_from_the_learned_potential": {"cubic_cell_side_angstrom": 11.077, "positions_angstrom": {"B": [[8.525, 2.557, 3.864], [4.991, 9.541, 6.644], [8.554, 6.959, 6.318], [9.996, 3.454, 4.805], [9.535, 5.068, 10.798], [6.663, 8.621, 8.155], [9.174, 5.468, 2.174], [0.858, 2.443, 5.435], [2.887, 3.109, 6.727], [10.684, 7.107, 3.096], [1.465, 10.425, 10.063]], "Ba": [[7.158, 2.529, 10.585], [0.018, 5.728, 8.025]], "Ca": [[10.881, 2.0, 2.163], [0.763, 1.335, 8.472]], "N": [[4.507, 2.045, 9.868], [8.79, 2.958, 5.382], [7.916, 0.873, 7.077], [0.661, 1.417, 4.539], [8.102, 5.968, 6.98]], "O": [[3.517, 7.414, 9.99], [9.096, 4.757, 0.979], [10.571, 9.944, 4.949], [9.711, 3.422, 3.445], [3.382, 3.571, 7.899], [7.736, 3.402, 7.902], [0.0, 10.7, 2.612], [10.577, 4.374, 10.254], [4.198, 0.433, 0.93], [6.952, 7.854, 9.248], [1.057, 3.536, 1.284], [10.136, 10.282, 7.685], [9.373, 9.898, 0.689], [0.099, 10.979, 10.301], [9.164, 7.92, 5.72], [1.96, 10.052, 4.381], [0.164, 7.323, 4.334], [8.554, 0.04, 9.582], [6.565, 0.245, 2.2], [6.573, 5.263, 9.13], [3.942, 4.736, 10.229], [3.446, 6.32, 1.322], [1.421, 9.98, 8.626], [6.785, 6.555, 0.377], [5.455, 4.283, 4.2], [4.367, 8.714, 0.982], [5.604, 6.972, 2.639], [10.419, 8.133, 2.258], [10.372, 5.849, 2.694], [5.897, 2.148, 5.808], [6.846, 10.963, 4.76], [9.418, 1.503, 0.441], [4.899, 2.2, 2.649], [1.706, 2.419, 6.613], [7.997, 5.938, 2.696], [5.361, 10.849, 6.85], [3.433, 8.197, 3.354], [0.557, 8.298, 6.717], [7.384, 2.929, 3.128], [4.139, 9.2, 5.641], [8.529, 9.744, 3.094], [1.592, 5.664, 10.652], [5.476, 8.549, 7.479], [2.282, 0.564, 10.106], [4.291, 10.77, 3.462], [3.583, 3.365, 5.598], [1.816, 3.23, 9.801], [2.007, 9.404, 10.908], [0.159, 3.676, 5.375], [8.87, 5.952, 9.989], [7.645, 9.427, 7.685], [5.712, 4.64, 6.728], [8.807, 1.169, 3.537], [4.336, 10.135, 9.869], [10.662, 7.924, 9.029], [5.979, 4.468, 1.659], [10.095, 2.39, 7.794]], "Si": [[9.662, 0.098, 10.812], [10.727, 8.428, 5.4], [7.294, 6.469, 9.948], [5.903, 3.428, 2.923], [6.499, 0.673, 6.133], [4.191, 7.555, 2.091], [6.594, 5.978, 1.865], [0.591, 10.904, 4.183], [7.034, 4.834, 7.612], [3.88, 0.587, 10.404], [7.685, 0.015, 3.386], [3.546, 8.929, 10.658], [5.184, 3.595, 5.629], [0.142, 9.093, 8.152], [8.595, 10.688, 8.006], [1.017, 4.132, 10.938], [8.733, 2.401, 6.991], [3.167, 6.049, 10.812], [4.967, 0.602, 2.313], [3.485, 3.315, 9.519], [9.872, 9.642, 2.185], [3.48, 9.581, 4.206]]}}, "structure_relaxed_by_dft": {"cubic_cell_side_angstrom": 11.054, "positions_angstrom": {"B": [[8.469, 2.564, 3.828], [4.957, 9.535, 6.673], [8.468, 6.971, 6.282], [9.95, 3.475, 4.744], [9.538, 5.029, 10.784], [6.651, 8.614, 8.177], [9.192, 5.336, 2.193], [0.836, 2.444, 5.379], [2.874, 3.052, 6.699], [10.646, 7.068, 3.041], [1.508, 10.384, 10.003]], "Ba": [[7.189, 2.536, 10.59], [10.944, 5.625, 7.929]], "Ca": [[10.874, 2.003, 2.154], [0.759, 1.321, 8.43]], "N": [[4.566, 2.055, 9.963], [8.755, 2.98, 5.34], [7.905, 0.892, 7.04], [0.628, 1.416, 4.484], [8.04, 5.985, 6.976]], "O": [[3.606, 7.419, 10.004], [9.07, 4.673, 0.965], [10.497, 9.933, 4.931], [9.642, 3.451, 3.378], [3.437, 3.368, 7.884], [7.713, 3.427, 7.873], [11.025, 10.65, 2.584], [10.612, 4.384, 10.239], [4.054, 0.414, 0.992], [6.949, 7.852, 9.27], [1.096, 3.521, 1.289], [10.123, 10.269, 7.661], [9.339, 9.876, 0.639], [0.143, 10.97, 10.278], [9.088, 7.916, 5.665], [1.909, 9.992, 4.368], [0.12, 7.311, 4.29], [8.565, 0.099, 9.539], [6.491, 0.26, 2.19], [6.546, 5.271, 9.14], [3.968, 4.74, 10.158], [3.531, 6.292, 1.334], [1.413, 9.887, 8.595], [6.835, 6.554, 0.423], [5.436, 4.305, 4.193], [4.418, 8.706, 1.041], [5.663, 6.966, 2.688], [10.331, 8.085, 2.209], [10.4, 5.799, 2.627], [5.858, 2.169, 5.797], [6.814, 10.953, 4.745], [9.428, 1.506, 0.447], [4.82, 2.208, 2.67], [1.671, 2.403, 6.566], [8.02, 5.82, 2.738], [5.344, 10.846, 6.855], [3.459, 8.155, 3.391], [0.511, 8.257, 6.674], [7.31, 2.895, 3.108], [4.08, 9.199, 5.688], [8.464, 9.725, 3.045], [1.641, 5.676, 10.67], [5.457, 8.546, 7.507], [2.337, 0.549, 9.955], [4.253, 10.75, 3.512], [3.537, 3.405, 5.571], [1.851, 3.234, 9.78], [2.076, 9.408, 10.892], [0.146, 3.687, 5.305], [8.861, 5.897, 9.965], [7.635, 9.414, 7.689], [5.65, 4.652, 6.74], [8.769, 1.174, 3.498], [4.434, 10.132, 9.909], [10.567, 7.86, 8.971], [5.948, 4.468, 1.649], [10.086, 2.443, 7.744]], "Si": [[9.674, 0.109, 10.771], [10.658, 8.407, 5.361], [7.299, 6.461, 9.955], [5.84, 3.43, 2.911], [6.471, 0.692, 6.117], [4.242, 7.529, 2.132], [6.626, 5.949, 1.899], [0.555, 10.867, 4.157], [6.98, 4.85, 7.615], [3.903, 0.593, 10.416], [7.634, 0.025, 3.357], [3.622, 8.927, 10.681], [5.144, 3.617, 5.618], [0.113, 9.033, 8.119], [8.581, 10.687, 7.972], [1.071, 4.143, 10.926], [8.705, 2.428, 6.957], [3.225, 6.045, 10.798], [4.887, 0.605, 2.338], [3.525, 3.28, 9.52], [9.813, 9.603, 2.142], [3.444, 9.545, 4.236]]}}, "notes_on_the_results": {"known_limit": "Over the 6 cells of amorphous Si₅₉B₃₀Ca₆Ba₅ oxynitride with 8% N, 5 of the 66 B atoms have only two neighbours. The learned potential's fast quench often leaves such atoms, so boron's coordination here, and the properties that depend on it, needn't be a real glass's."}, "run_times": ["melt and quench on the learned potential PET-MAD-S 1.6 (with VASP's single points, to correct its pressure), 6 runs (99 to 101 atoms): 5,141 to 7,441 s each on 4 vCPUs (AMD EPYC, Intel Xeon).", "r²SCAN+rVV10 relaxation in VASP, 6 runs (99 to 101 atoms): 259 to 1,648 s each on 16 vCPUs (AMD EPYC, Intel Xeon).", "r²SCAN response to a field in VASP, 4 runs (99 to 101 atoms): 1,731 to 2,262 s each on 16 vCPUs (AMD EPYC).", "r²SCAN+rVV10 force constants in VASP, 4 runs (99 to 101 atoms): 600 to 672 s each on 16 vCPUs (AMD EPYC).", "r²SCAN+rVV10 elastic constants in VASP, 5 runs (99 atoms): 709 to 1,390 s each on 16 vCPUs (AMD EPYC, Intel Xeon).", "HSE06 levels in VASP, 4 runs (99 to 101 atoms): 162 to 243 s each on 16 vCPUs (AMD EPYC, Intel Xeon).", "r²SCAN optical spectrum in VASP, 4 runs (99 to 101 atoms): 506 to 793 s each on 16 vCPUs (AMD EPYC, Intel Xeon).", "r²SCAN+rVV10 elastic constants in VASP, with no result: 905 s on 16 vCPUs (AMD EPYC).", "r²SCAN response to a field in VASP (again, by damped steps, as the Born charges had missed their sum rule) (99 atoms): 1,282 s on 16 vCPUs (Intel Xeon)."]}